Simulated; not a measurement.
{"formula": "YCrTiO5", "space_group": "Pbam", "property": "lattice thermal conductivity", "of": {"temperature_K": 600}, "method": {"name": "the phonons' Boltzmann equation with three-phonon, four-phonon and isotope scattering but none by spins, and wave-like tunnelling between branches, on forces from r²SCAN+U", "program": "The DFT code, phono3py 4.13 and FourPhonon 1.3, with our own scripts for the force constants", "known_error": "In our test of r²SCAN near 300 K on 7 crystals with such strongly damped phonons, it was typically a factor of 1.4 from the measured value, and mostly too low. None of those was a metal or a magnet, or held hydrogen."}, "notes": ["The crystal is taken as perfectly ordered, and any mixing of its elements on one kind of site, as in a solid solution, would usually lower the conductivity, and greatly if their masses differ widely.", "The conductivity is a mean over directions, for the perfect lattice as it is at 0 K, whether or not that survives to this temperature.", "The force constants were fitted to the forces in 46 randomly displaced supercells, with Born charges found by perturbation theory with PBEsol+U, on the crystal as relaxed in that, with a U of 2.8 eV on Cr.", "The forces are those of the antiferromagnetic state that was calculated, at 0 K. Heat that the spins carry is left out, and so is their scattering of phonons. That scattering would lower the lattice's part, above all where the spins are disordered. In our test at 300 K, MnF₂, MnO and MnTe, and NiO and Fe₂O₃ with a U, came out at 0.7 to 1.4 times their measured conductivities, but Cr₂O₃ at 3.4 times.", "The strongest bonds set the cubic forces' share, which says little of a loosely held atom.", "The carriers' medians are weighted by the heat that each mode carries, and that of the free path needn't be the product of the other two. These medians follow whichever modes still carry the heat, so more scattering can raise them.", "Branches are counted from the lowest at each wavevector.", "The phonons' mesh has 175 wavevectors, and a listed mode's share of the heat is that of all its equivalent wavevectors together. The modes nearest Γ also stand for the longer waves that the mesh misses, so their shares, and those of the lowest frequencies, depend on the mesh.", "Tunnelling between branches is in the conductivity, and is left out of the shares of the heat and of the medians.", "An element's sites are numbered in the order in which the structure lists them.", "The heat capacity and the diffusivity too are the vibrations' alone.", "Wavevectors q are in the reciprocal axes of the conventional cell.", "The remaining notes are on the crystal's structure and ground state.", "In our tests on oxides, the gap in r²SCAN with a U missed measured ones by 0.5 eV on average, and was about as often too wide as too narrow.", "r²SCAN+U can choose the wrong magnetic order, or give one to a crystal that really has none."], "caution": "Some of these results are doubtful; see the notes after them.", "values": {"conductivity_W_per_m_K": 3.0, "conductivity_by_axis_W_per_m_K": {"a": 2.2, "b": 3.8, "c": 3.1}, "isotopically_pure_conductivity_W_per_m_K": 3.1, "conductivity_in_100_nm_grains_W_per_m_K": 2.7, "conductivity_by_axis_within_one_100_nm_grain_W_per_m_K": {"a": 2.0, "b": 3.3, "c": 2.6}, "frequency_below_which_heat_is_carried_in_100_nm_grains_cm-1": {"50%": 87, "90%": 393}, "percent_of_heat_by_the_lowest_three_branches_in_100_nm_grains": 58, "lattice_thermal_diffusivity_mm2_per_s": 0.91, "isochoric_heat_capacity_MJ_per_m3_K": 3.35, "heat_carriers": {"median_free_path_nm": 12, "median_speed_km_per_s": 3.8, "median_lifetime_ps": 2.3, "percent_of_heat_capacity_that_carries_half_the_heat": 0.52}, "frequency_below_which_heat_is_carried_cm-1": {"50%": 78, "90%": 338}, "percent_of_heat_by_frequency_cm-1": {"0 to 100": 63, "100 to 200": 18, "200 to 300": 7, "300 to 400": 4, "400 to 500": 3, "500 to 600": 2, "over 600": 3}, "percent_of_heat_by_branch": {"1": 25, "2": 22, "3": 18, "4": 4, "5": 1, "6": 1, "7 to 96": 29}, "modes_that_carry_the_most_heat": [{"branch": 3, "at": "q = (0, 1/5, 0)", "equivalent_wavevectors": 2, "frequency_cm-1": 65, "speed_km_per_s": 7.7, "lifetime_ps": 6.7, "percent_of_heat": 4.2}, {"branch": 1, "at": "q = (0, 1/5, 0)", "equivalent_wavevectors": 2, "frequency_cm-1": 32, "speed_km_per_s": 4.0, "lifetime_ps": 23, "percent_of_heat": 4.0}, {"branch": 3, "at": "q = (0, 0, 1/7)", "equivalent_wavevectors": 2, "frequency_cm-1": 66, "speed_km_per_s": 7.8, "lifetime_ps": 5.5, "percent_of_heat": 3.8}, {"branch": 2, "at": "q = (0, 1/5, 1/7)", "equivalent_wavevectors": 4, "frequency_cm-1": 53, "speed_km_per_s": 4.5, "lifetime_ps": 9.1, "percent_of_heat": 3.5}, {"branch": 1, "at": "q = (0, 0, 1/7)", "equivalent_wavevectors": 2, "frequency_cm-1": 33, "speed_km_per_s": 4.0, "lifetime_ps": 20, "percent_of_heat": 3.4}, {"branch": 1, "at": "q = (1/5, 1/5, 1/7)", "equivalent_wavevectors": 8, "frequency_cm-1": 50, "speed_km_per_s": 3.5, "lifetime_ps": 5.4, "percent_of_heat": 2.4}, {"branch": 2, "at": "q = (1/5, 1/5, 1/7)", "equivalent_wavevectors": 8, "frequency_cm-1": 64, "speed_km_per_s": 4.1, "lifetime_ps": 3.9, "percent_of_heat": 2.3}, {"branch": 1, "at": "q = (1/5, 0, 1/7)", "equivalent_wavevectors": 4, "frequency_cm-1": 41, "speed_km_per_s": 3.3, "lifetime_ps": 10, "percent_of_heat": 2.3}], "heat_capacity_weighted_anharmonic_linewidth_percent_of_frequency": 4.4, "cubic_forces_at_classical_thermal_displacements_percent_of_harmonic": 20, "four_phonon_percent_of_heat_carrying_phonons_scattering": 13, "tunnelling_percent_of_conductivity": 31}, "structure": {"cell": {"a": 7.393, "b": 8.529, "c": 5.763}, "sites": [["Y", "4g", 0.1398, 0.3298, 0], ["Cr", "4e", 0, 0, 0.2448], ["Ti", "4h", 0.1184, 0.647, 0.5], ["O", "4f", 0, 0.5, 0.2787], ["O", "4g", 0.1674, 0.0603, 0], ["O", "4h", 0.1563, 0.078, 0.5], ["O", "8i", 0.1105, 0.7894, 0.2468]], "relaxed_in": "r²SCAN+U (U = 1 eV on Cr and 1.4 eV on Ti)", "starting_structure": "a guess, made by putting other elements into another crystal's structure, and relaxing or resizing it with learned potentials"}, "ground_state": {"method": "r²SCAN+U", "program": "dft", "energy_above_hull_meV_per_atom": 0, "magnetic_order": "antiferromagnetic"}, "notes_on_the_results": {"notes": ["The conductivity would be 12% higher without four-phonon scattering, and unchanged in the relaxation-time approximation.", "Our own correction for the longest sound waves, which phono3py's mesh samples poorly, gives 12% of the conductivity.", "The grains' walls are taken to scatter every phonon. The conductivity in grains includes 0.94 W/(m K) of tunnelling, which was calculated again with the walls' scattering added to the modes' widths. The values by axis within one grain include tunnelling.", "Tunnelling isn't calculated again for the mean values without four-phonon scattering and with one isotope of each element, but is held at 0.94 W/(m K).", "By the fitted force constants, the lowest optical mode at Γ is 90 cm⁻¹, with 48% of its kinetic energy on O (18% on O3 and 16% on O1), 26% on Y and 18% on Cr; and the lowest mode of the waves that double the cell, at q = (0, 1/2, 0), is 68 cm⁻¹, moving the atoms mostly along a, with 35% of its kinetic energy on O (11% on O3 and 10% on O4), 34% on Y, 20% on Cr and 11% on Ti. A mode can be low because its atoms are heavy, so these shares needn't show which atom is held most loosely.", "At 600 K its phonons are strongly damped. Heat then also shifts their frequencies, which is left out, and can change the value by a third or more.", "A separate calculation of its harmonic spectrum, by frozen waves, found no imaginary mode at its own wavevectors."]}, "run_times": {"this_property": ["Drawing of randomly displaced supercells: 3 s on 4 vCPUs (AMD EPYC).", "r²SCAN+U single point, 50 runs (spin-polarised): from 21 s (96 atoms, 4 k-points) to 2.0 min (160 atoms, 6 k-points) on 16 vCPUs, summing to 46 min.", "PBEsol+U single point (32 atoms, 24 k-points, spin-polarised): 34 s on 4 vCPUs (AMD EPYC).", "PBEsol+U single point (32 atoms, 120 k-points, spin-polarised): 25 s on 16 vCPUs (AMD EPYC).", "PBEsol+U relaxation (32 atoms, 24 k-points, spin-polarised, 6 steps): 24 s on 16 vCPUs (AMD EPYC).", "PBEsol+U single point with band energies, 2 runs (32 atoms, 120 k-points, spin-polarised): 39 s (bands at 4 k-points) and 47 s (bands at 52 k-points) on 16 vCPUs (AMD EPYC).", "PBEsol+U DFPT permittivity and Born charges with their ground state (32 atoms, 48 k-points, further k-points of its own for the field's response, spin-polarised): 66 s on 16 vCPUs (AMD EPYC).", "phono3py and FourPhonon, phonon Boltzmann transport with three-phonon scattering and randomly sampled four-phonon processes, after a fit of force constants to given forces (32 atoms, 175 three-phonon q-points): 7.6 min on 16 vCPUs (AMD EPYC).", "Together these used 15 vCPU-hours."]}}